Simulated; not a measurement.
{"formula": "LaCu2Ag", "space_group": "R-3m", "property": "optical response and colour of a metal", "method": {"name": "r²SCAN", "program": "dft", "known_error": "In our tests on 21 metals, its reflectance near 633 nm missed the measured one by 4 percentage points in the median, but by 19 to 28 in copper, TiN and AuAl₂, and in an earlier test by 38 in VN."}, "notes": ["The spectrum is that of independent particles, without local fields or spin–orbit coupling. The free electrons' damping isn't calculated, but taken as 0.1 eV. The transitions between bands are smeared by 0.1 eV, and their lifetimes, which would smooth peaks and dips, are left out.", "A reflectance is a flat surface's at normal incidence, and the colour is that of its mirror reflection in daylight. They and ε are means over polarisations. The film is free-standing and has that mean ε, and the sunlight is AM1.5G. The sphere is far smaller than the wavelength, and a value for a range is a mean over photon energy.", "r²SCAN puts the filled d bands of Cu and Ag too high, so any transitions from them begin too low, in a true metal by some tenths of an eV. r²SCAN misplaces the f levels of La, so the transitions from or to them are unreliable.", "The lowest plasmon is taken as the first energy at which ε₁ rises through zero with an ε₂ under 2, or under 5 if that zero is sharp. The strongest peak of energy loss can lie far higher. Over 8 eV ε₁ often grazes zero, so the plasmon can be many eV wide, and another zero could have counted. Its energy hasn't been tested against measurement."], "values": {"unscreened_plasma_energy_of_free_electrons_eV": 4.53, "least_unscreened_plasma_energy_over_polarisations_eV": 2.95, "polarisation_of_plasmon_and_onset": "across c", "lowest_plasmon_eV": 9.94, "interband_onset_eV": null, "reflectance_percent": {"450 nm": 44, "550 nm": 54, "633 nm": 56, "650 nm": 58}, "permittivity_at_633_nm": {"ε1": -4.9, "ε2": 11}, "interband_ε2": {"0.5 eV": 42, "0.75 eV": 46, "1 eV": 40, "1.25 eV": 25, "1.5 eV": 17, "2 eV": 11, "3 eV": 9.1, "5 eV": 5.8}, "plasmonic_quality_−ε1/ε2_at_633_nm": 0.43, "colour_CIELAB": {"L*": 78, "a*": -1, "b*": 9, "C*": 9}, "sunlight_absorbed_by_an_opaque_piece_percent": 39, "daylight_through_a_10_nm_film_percent": 38, "width_of_hyperbolic_range_eV": 0.0, "absorption_of_a_small_sphere_in_water_um2_per_um3": {"400 to 700 nm": 24, "700 to 1350 nm": 5.3}, "mean_interband_ε2_from_800_to_2500_nm": 34}, "structure": {"cell": {"a": 4.432, "c": 14.274}, "sites": [["La", "3a", 0, 0, 0], ["Cu", "6c", 0, 0, 0.2044], ["Ag", "3b", 0, 0, 0.5]], "relaxed_in": "r²SCAN", "starting_structure": "a calculated one from the Alexandria database"}, "ground_state": {"method": "r²SCAN", "program": "dft", "energy_above_hull_meV_per_atom": 77, "magnetic_order": "none"}, "notes_on_the_results": {"notes": ["The free electrons' plasma energy is 4.53 eV (5.1 across c and 3.0 along c). The plasmon is given for light polarised across c, where the crystal conducts best. That polarisation's ε₁ first rises through zero at 4.69 eV, but with an ε₂ of 4.3 that is too damped to count as a plasmon. With such a loss a zero counts only if its width is under a fifth of its energy, and this one's width is 1.47 eV. The lowest zero that is sharp, or has little loss, is the plasmon at 9.94 eV.", "For light polarised across c, the ε₂ of the transitions between bands is already over 1 at 0.3 eV, the lowest energy that is looked at, so no onset is given. A clear window, in which it stays under 1 just above the plasmon, is looked for only where the plasmon lies under 5 eV.", "At 633 nm, by axis, ε is −8.4 + 11i across c and 2.2 + 12i along c. Depending on the polarisation, it reflects 64% across c and 41% along c, a contrast of 22 points by the unrounded values.", "The absorption of a small sphere of it in water has no strong, clear peak between 0.5 and 5 eV, but rises to 71 μm² per μm³ by 5 eV. The sphere's plasmon needs ε₁ near −3.5 and a small ε₂.", "From 1.84 eV to 3.77 eV, ε₁ is negative for one polarisation and positive for another, and that is the widest of several such stretches. But to count as hyperbolic it has to be larger in size than ε₂ in both, and no such range is 0.05 eV wide. Within that stretch it comes nearest at 2.24 eV, where ε is −6.8 + 9.0i across c and 4.7 + 12i along c."]}, "run_times": {"this_property": ["r²SCAN single point with independent-particle optics (4 atoms, 700 k-points, 175-point k-mesh for the optics, 71 bands, k·p interpolation between the k-points): 47 s on 4 vCPUs (Intel Xeon)."]}}